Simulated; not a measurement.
{"formula": "LiSr2TcH6", "space_group": "P-3m1", "property": "band gap", "method": {"name": "HSE06, without phonons or spin–orbit coupling, but for the values that name the coupling", "program": "dft", "known_error": "In our tests on 150 semiconductors to which it gave 1 to 4 eV, HSE06 missed the measured gap by 0.3 eV on average, and was up to about 1 eV too narrow in ionic ones."}, "caution": "The crystal's structure or ground state is in some doubt; see the notes after the results.", "structure": {"cell": {"a": 5.345, "c": 4.859}, "sites": [["Li", "1a", 0, 0, 0], ["Sr", "2d", "1/3", "2/3", 0.2805], ["Tc", "1b", 0, 0, 0.5], ["H", "6i", 0.1575, 0.8425, 0.7201]], "relaxed_in": "r²SCAN", "starting_structure": "a calculated one from the Alexandria database"}, "values": {"band_gap_eV": 2.78, "gap_type": "indirect", "valence_top_at": "Γ", "conduction_bottom_at": "H", "least_direct_gap_eV": 2.91, "least_direct_gap_at": "M", "band_gap_with_spin_orbit_eV": 2.74}, "ground_state": {"method": "r²SCAN", "program": "dft", "energy_above_hull_meV_per_atom": 36, "band_gap_eV": 1.99, "magnetic_order": "none"}, "notes_on_the_results": {"notes": ["The gap with spin–orbit coupling is HSE06's, less the 0.04 eV that the coupling takes from the gap in r²SCAN on this structure.", "The remaining notes are on the crystal's structure and ground state.", "The crystal lies 36 meV per atom above another structure of this formula, one from our own calculations in space group Fm-3m."]}, "run_times": {"this_property": ["HSE06 single point with band energies (10 atoms, 5×5×5 k-mesh, bands at 8 k-points): 16 s on 16 vCPUs (Intel Xeon).", "r²SCAN+SOC single point with band energies (10 atoms, 5×5×5 k-mesh, with a search for the band edges over many further k-points): 6 s on 16 vCPUs (AMD EPYC).", "Together these used 5.9 vCPU-minutes.", "Of these, the runs added for a study of the band edges with spin–orbit coupling (methods run: r²SCAN+SOC) used 96 vCPU-seconds.", "A calculation may also rest on runs that weren't added for it."]}}